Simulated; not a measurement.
{"formula": "FeAl", "space_group": "Imma", "property": "orbital make-up of the electronic states", "method": {"name": "r²SCAN, with Löwdin's projections of the states", "program": "our DFT code", "known_error": "In our tests on 61 crystals, our DFT code and VASP agreed within 0.05 eV on a centre and 1 point on a share nine times in ten, but another choice of orbitals often changes a share by 10 to 60% of itself, and typically moves a centre by 0.1 eV, or by 0.3 for an early metal's d and 0.7 for a metal's p."}, "notes": ["Our DFT code projects the states on free atoms' orbitals, made orthogonal by Löwdin's method, and our own script averages over energy, so counts and shares are approximate.", "A shell's centre is the mean energy of the middle 80% of its filled states, over all its element's atoms, and its marks are the means around their 10% and 90% points. Its count includes its share of the bonds, so a formally empty shell has one too.", "Energies are from the Fermi level, and states are counted down to −12 eV, or −17 for Al 3p. A shell may have gaps between its marks, so its centre is a mean and needn't be a level. Weight in a distant band can pull a mark far out, and the centre too.", "Densities of states are of both spins, and are converged to about 5%, except beside narrow peaks and in dips. Those at the Fermi level are averaged over about 0.1 eV, so beside a steep edge they take in its tail.", "The rest of the states lies in shells that aren't named, such as most elements' outer s, or in no orbital, as between the atoms. Most metals' empty p shells aren't projected on, so their neighbours' counts and shares take in part of that weight.", "The remaining notes are on the crystal's structure and ground state.", "r²SCAN puts the magnetic metals Cr, Fe and Co too low in energy beside many of their compounds, so one that has been made can seem unstable, most of all where that element is among its competing phases.", "A non-collinear magnetic order, of which none was calculated, may be lower.", "r²SCAN can give a metal moments that are too large, or that the real one lacks, and can choose the wrong order."], "caution": "The crystal's structure or ground state is in some doubt; see the notes after the results.", "structure": {"cell": {"a": 3.106, "b": 4.005, "c": 8.205}, "sites": [["Fe", "4e", 0, 0.25, 0.1391], ["Al", "4e", 0, 0.25, 0.6141]], "relaxed_in": "r²SCAN", "starting_structure": "a calculated one from the Alexandria database"}, "values": {"filled_shells": {"Fe 3d": {"electrons_per_atom": 6.9, "centre_eV": -2.57, "lower_mark_eV": -4.5, "upper_mark_eV": -0.9}, "Al 3p": {"electrons_per_atom": 2.5, "centre_eV": -4.12, "lower_mark_eV": -8.0, "upper_mark_eV": -1.1}}, "states_at_the_fermi_level_per_eV_per_atom": 0.41, "mean_states_per_eV_per_atom_in_ranges_from_the_fermi_level": {"−1.5 to 0 eV": 0.69, "−0.3 to 0 eV": 0.35, "0 to 0.3 eV": 0.55, "0 to 1.5 eV": 0.5}, "shares_at_the_fermi_level_percent": {"Fe 3d": 74, "Al 3p": 15, "the rest": 11}, "states_at_the_fermi_level_per_eV_per_atom_of_its_element": {"Fe 3d": 0.6, "Al 3p": 0.12}}, "ground_state": {"method": "r²SCAN", "program": "our DFT code", "energy_above_hull_meV_per_atom": 4, "magnetic_order": "antiferromagnetic"}, "notes_on_the_results": {"notes": ["Within 1.5 eV of the Fermi level the density of states, per eV and atom and averaged over about 0.1 eV, is highest (1.06) at the lower end of that range. Within 1.5 eV of the Fermi level it is lowest (0.33) at +1.45 eV.", "The remaining notes are on the crystal's structure and ground state.", "In its magnetic order, a distortion strains the crystal by up to 1.0%, which is averaged out in the structure that is given."]}, "run_times": {"this_property": ["Our DFT code, r²SCAN single point with density of states (8 atoms, 12×12×12 k-mesh, 23×23×23 k-mesh for the density of states, spin-polarised): 1.9 min on 16 vCPUs (AMD EPYC)."]}}